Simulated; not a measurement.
{"formula": "Sr3CaU2N6", "space_group": "C2/m", "property": "refractive index and optical absorption", "method": {"name": "r²SCAN by independent particles, moved to HSE06's gap, without excitons, local fields, phonons or spin–orbit coupling", "program": "dft", "known_error": "We have no test on magnets, and in our tests on 54 other crystals with direct gaps over 1.2 eV, it missed the refractive index measured below the gap by 3% on average."}, "notes": ["Spin–orbit coupling, which is left out, splits a partly filled f shell, and may change the gap and this spectrum markedly.", "The onsets share the error of HSE06's gap. We have no test on such magnets, and in our tests on four magnetic dioxides of actinides HSE06 missed the measured gap by 0.3 eV on average.", "The remaining notes are on the crystal's structure and ground state.", "A partly filled 5f shell has several states in r²SCAN, and a calculation can end in one that is up to 0.1 eV per atom above the lowest, with another gap and another ranking of the magnetic orders. In our tests against measurement, r²SCAN bound U₂N₃ too strongly, by 0.12 to 0.15 eV per atom, though it had UN's formation energy right.", "The ground state's moments on uranium are the spins alone, without the orbital moments that spin–orbit coupling brings. The real moments on uranium, and their order, may be quite different, or they may vanish.", "r²SCAN puts the filled 5f levels of uranium too high and the empty ones too low, so the real gap may be much wider than r²SCAN's.", "The ground state's two gaps alone don't show whether spin–orbit coupling has inverted the bands.", "With spin–orbit coupling a gap in r²SCAN is usually too narrow, unless the bands are inverted, so it needn't be nearer the real one than the gap without.", "r²SCAN can choose the wrong magnetic order, or give one to a crystal that really has none."], "caution": "Some of these results are doubtful; see the notes after them.", "structure": {"cell": {"a": 15.497, "b": 3.621, "c": 7.267, "beta": 105}, "sites": [["Sr", "2a", 0, 0, 0], ["Sr", "4i", 0.3378, 0, 0.6646], ["Ca", "2c", 0, 0, 0.5], ["U", "4i", 0.3346, 0, 0.1742], ["N", "4i", 0.1672, 0, 0.6217], ["N", "4i", 0.1829, 0, 0.0587], ["N", "4i", 0.4757, 0, 0.2424]], "relaxed_in": "r²SCAN", "starting_structure": "a calculated one from the Alexandria database"}, "values": {"refractive_index_at_long_wavelengths": 2.45, "electronic_permittivity": 6.02, "refractive_index_at_589_nm": 2.65, "refractive_index_at_589_nm_by_polarisation": {"at 7° from c": 2.58, "at 6° from b": 2.65, "nearly perpendicular to the bc plane": 2.71}, "birefringence_at_long_wavelengths": 0.172, "birefringence_at_589_nm": 0.132, "abbe_number": null, "onset_of_direct_absorption_at_1_per_μm_eV": 2.02, "onset_above_band_gap_eV": 0.1, "onset_of_direct_absorption_at_10_per_μm_eV": 3.8, "direct_absorption_at_589_nm_per_μm": 1.2, "efficiency_of_an_ideal_solar_cell_0.5_μm_thick_by_direct_absorption_percent": 20.3}, "ground_state": {"method": "r²SCAN", "program": "dft", "energy_above_hull_meV_per_atom": 25, "magnetic_order": "antiferromagnetic"}, "notes_on_the_results": {"notes": ["Every transition is moved up by 1.43 eV, which makes the least direct gap 1.92 eV, as in HSE06. That is also its band gap.", "The transition across r²SCAN's least direct gap is weak: its Kane energy 2|p|²/m is 0.04 eV, as a mean over polarisations. No transition at that point up to 3.0 eV higher has a mean Kane energy of 1 eV.", "Some polarisation reaches 1 per μm at 1.93 eV, and at 2.31 eV all of them do, a spread of 0.38 eV. The first polarisation lies at 4° from a and the last at 34° from b, 78° apart.", "Up to 9 eV, the mean ε₂, smoothed by 0.1 eV, has peaks of 1.1 at 2.6 eV and 7.0 at 6.0 eV.", "Light of 589 nm lies above the direct gap, so the index there is the real part of a complex one, which we haven't tested and which can change fast with the wavelength. The mean index rises by 0.0843 from 656 to 486 nm, for an Abbe number of 19.5, which doesn't count, since the crystal absorbs at or near those wavelengths.", "Sunlight (AM1.5G) offers 16.4 mA/cm² above the band gap of 1.92 eV, of which a film 500 nm thick on a mirror, with no reflection at its front, absorbs 13.7. With only the radiative loss of a perfect absorber with that gap, a film's efficiency would be 20.3%. That is as uncertain as the absorption near the edge.", "The shift exceeds the gap that it corrects, so the strength of the absorption near the edge is uncertain. Where that absorption is strong, the index is uncertain too, even at long wavelengths. In a magnet one shift for all transitions is crude, and those within an ion's own shell, which colour many such crystals, are missing. With uranium, spin–orbit coupling could lower the edge by anything from almost nothing to about 1.2 eV, and no value from this spectrum is corrected for that. If p, d or f levels of uranium form a band edge, spin–orbit coupling mixes them, which can brighten a weak or forbidden transition, though not one that parity forbids, and can shrink the spread between polarisations. r²SCAN misplaces the f levels of uranium, so the transitions from or to them are unreliable."]}, "run_times": {"this_property": ["HSE06 single point with band energies, 2 runs (24 atoms, 18 k-points, bands at 6 k-points, spin-polarised): 12 to 15 min each on 16 vCPUs (Intel Xeon).", "PBEsol+U single point, 2 runs (24 atoms, 8 k-points, spin-polarised): 38 to 57 s each on 4 vCPUs (Intel Xeon).", "PBEsol+U search for the lowest filling of the orbitals (24 atoms, 8 k-points, spin-polarised, light settings): 46 s on 4 vCPUs (Intel Xeon).", "r²SCAN single point with independent-particle optics, 2 runs (24 atoms, 96 k-points, spin-polarised): 97 s (1 k-point for the optics, 117 empty bands) and 75 min (169 empty bands, k·p interpolation between the k-points) on 16 vCPUs (Intel Xeon).", "Together these used 28 vCPU-hours."]}}